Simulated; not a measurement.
{"formula": "KInGe", "space_group": "P4/nmm", "property": "relaxed structure and formation energy", "method": {"name": "r²SCAN", "program": "dft", "known_error": "On alloys and other crystals with few anions or none in our tests, it missed measured formation enthalpies by 0.05 eV per atom and volumes by 1.5% on average. Its competing phases and elements may have used any of our builds. Put on one zero, their energies agreed within 0.13 meV per atom in nine of ten, but about one magnetic run in fifty ended in another state."}, "notes": ["A learned potential took the relaxation's first steps, and DFT finished it. No distortion of lower symmetry was looked for, except any that an order of spins or orbitals brings, so the crystal may be unstable against one.", "The hull is built from a list of measured and predicted phases of these elements, in the same method. Most of those were relaxed by a learned potential and then loosely by DFT, which in a few left the potential's cell as it was.", "The states at the Fermi level are averaged over about 0.1 eV.", "The formation energy is relative to bcc K, tetragonal In and diamond Ge.", "Our list of phases has no other structure of this formula, so none was compared."], "values": {"formation_energy_eV_per_atom": -0.241, "energy_above_hull_meV_per_atom": 16, "cohesive_energy_eV_per_atom": 2.62, "band_gap_eV": 0.0, "states_at_fermi_level_per_eV_per_atom": 0.19, "unenhanced_sommerfeld_coefficient_mJ_per_K2_per_mol_of_atoms": 0.46, "density_g_per_cm3": 4.29, "volume_Å3_per_atom": 29.21, "magnetic_order": "none", "dimensions_of_bonding": 3, "is_polar": false, "nearest_neighbours_Å": {"In–Ge": 2.86, "K–Ge": 3.46}, "neighbours": {"K": "5 Ge (4 at 3.46 and 1 at 3.68 Å), 4 In at 3.67 Å and 4 K at 4.12 Å", "In": "4 Ge at 2.86 Å, 4 In at 3.26 Å and 4 K at 3.67 Å", "Ge": "4 In at 2.86 Å and 5 K (4 at 3.46 and 1 at 3.68 Å)"}, "lowest_mixture_of_other_formulas": [{"formula": "KGe", "space_group": "P-43n", "share_of_atoms": 0.468, "formation_energy_eV_per_atom": -0.29, "structure_is_from": "the Materials Project"}, {"formula": "KIn4", "space_group": "I4/mmm", "share_of_atoms": 0.398, "formation_energy_eV_per_atom": -0.25, "structure_is_from": "the Materials Project"}, {"formula": "K4In3Ge20", "space_group": "Pm-3n", "share_of_atoms": 0.134, "formation_energy_eV_per_atom": -0.164, "structure_is_from": "the Materials Project"}], "energy_above_that_mixture_meV_per_atom": 16}, "structure": {"origin_choice": 2, "cell": {"a": 4.612, "c": 8.24}, "sites": [["K", "2c", 0.25, 0.25, 0.3473], ["In", "2a", 0.75, 0.25, 0], ["Ge", "2c", 0.25, 0.25, 0.7939]], "relaxed_in": "r²SCAN", "before_relaxation": {"source": "a calculated one from the Alexandria database", "space_group": "P4/nmm", "origin_choice": 2, "cell": {"a": 4.661, "c": 8.324}, "sites": [["K", "2c", 0.25, 0.25, 0.3476], ["In", "2a", 0.75, 0.25, 0], ["Ge", "2c", 0.25, 0.25, 0.7916]]}}, "notes_on_the_results": {"notes": ["The relaxed crystal is itself among the listed phases, one from Alexandria.", "No moments survive from a start with parallel spins.", "It has no gap, as the valence and conduction bands overlap, by at least 0.59 eV."]}, "run_times": {"relaxation_and_ground_state": ["The learned potential PET-MAD, first guess at the structure, which DFT may not use (6 atoms): 9 s on 4 vCPUs (AMD EPYC).", "r²SCAN single point, 4 runs (6 atoms): from 12 s (192 k-points, light settings) to 21 s (486 k-points) on 4 vCPUs (Intel Xeon), summing to 60 s.", "r²SCAN relaxation (6 atoms, 216 k-points, 5 steps): 28 s on 4 vCPUs (Intel Xeon).", "r²SCAN single point with band energies, 3 runs (6 atoms, 294 k-points): from 14 s (bands at 19 k-points) to 16 s (bands at 126 k-points) on 4 vCPUs (Intel Xeon), summing to 44 s.", "r²SCAN single point with band energies (6 atoms, 294 k-points, bands at 404 k-points): 7 s on 16 vCPUs (Intel Xeon).", "Together these used 11 vCPU-minutes."]}}